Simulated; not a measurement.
{"material": "amorphous Al₀.₆Er₀.₄O₁.₅ on GaN", "family": "amorphous insulators on GaN and silicon carbide", "design": {"channel": "GaN", "host": "Al", "guest": "Er", "share": 0.4, "nitrogen": 0}, "what": "one cell of amorphous Al₀.₆Er₀.₄O₁.₅", "formula": "Al26Er18O66", "method": "Quenched from the melt with the learned potential PET-MAD, which also gave the vibrations, and relaxed with its cell in r²SCAN (our DFT code). The gap with vibrations is from one snapshot, so its difference from the gap at rest is noisy. A gap is at Γ. It passes over one filled level for every 20 anions, and up to as many empty ones that are spread over fewer than ten atoms. The optical permittivity is from r²SCAN in VASP.", "check_against_measurements": {"summary": "Barriers for holes were compared with 18 photoemission values from three groups, mostly of simple oxides on GaN. A change of insulator within one group's values was 0.63 eV off, against 1.03 eV for predicting no change, but among the metal oxides alone it was hardly better than predicting no change. Barriers for electrons failed the same check (1.6 eV off, no better than no change), and oxynitrides, the interface's own dipole and the other properties are unchecked.", "properties": {"barrier for holes": {"bar": "missed, with an error in a change of 0.63 eV, where 0.5 was allowed and predicting no change gives 1.03", "least_change_taken_as_resolved": "0.65 eV"}}, "failed": {"barrier for electrons": "an error in a change of 1.63 eV, against a bar of 0.50 and 1.60 for predicting no change"}}, "known_limit": "Against 12 measured cases on GaN and SiC, ten of this method's conduction edges were within about 0.8 eV, as often high as low. MgO's was about 3 eV too low, and that of an oxide of Al and Ti 1.5 eV too high. So a change in the barrier for electrons between insulators was no better than predicting none. Where our DFT code holds a lanthanide's 4f shell in the core, it uses pslibrary's PAW files with an added f projector. That projector was set by agreement with VASP, so a repeat in VASP isn't wholly independent.", "caveats": ["The learned potential treated Er as Y. DFT has Er with its 4f shell in the core, so the edges leave out any 4f levels.", "By our own rule, a cell is partly crystallised if its cations' strongest Bragg peak is over half a perfect crystal's. Glassy ones have 0.15 to 0.4 of it, and some lie between.", "The hybrid's gaps of these glasses can miss those of real films by about 2 eV either way. Silica's is 9.9 eV against a measured 8.9 (Afanas'ev and Stesmans, 2000), and MgO's barriers on GaN are 2.3 eV for holes and 0.1 for electrons, against a measured 1.2 and 2.8 (Supardan and colleagues, 2019)."], "quench_ps": 13.8, "partly_crystallised": false, "density_g_cm3": 5.886, "optical_permittivity_zz": 3.238, "gap_ev": {"r2scan": 4.458, "hse06": 5.491, "dielectric_dependent_pbe0": 6.801, "dielectric_dependent_pbe0_with_vibrations": 6.509}, "cations": {"Al": {"anions_around": 4.615, "median_bond_angstrom": 1.818}, "Er": {"anions_around": 6.833, "median_bond_angstrom": 2.274}}, "largest_force_left_ev_angstrom": 0.022, "structure_from_learned_potential": {"lattice_angstrom": [[11.173, 0.0, 0.0], [0.0, 11.173, 0.0], [0.0, 0.0, 11.173]], "sites_fractional": [["Al", 0.556, 0.065, 0.7292], ["O", 0.4036, 0.4453, 0.0393], ["O", 0.2541, 0.2366, 0.9762], ["Al", 0.7547, 0.3096, 0.8563], ["O", 0.4785, 0.2544, 0.3949], ["O", 0.4959, 0.4951, 0.3505], ["O", 0.0196, 0.8865, 0.0753], ["Er", 0.13, 0.1889, 0.112], ["O", 0.4274, 0.6811, 0.4576], ["O", 0.9309, 0.0955, 0.1877], ["O", 0.1485, 0.7089, 0.1104], ["O", 0.0747, 0.3304, 0.4666], ["O", 0.6458, 0.466, 0.0404], ["O", 0.6535, 0.0207, 0.2421], ["Er", 0.6439, 0.3867, 0.4114], ["Al", 0.3964, 0.9661, 0.8653], ["Er", 0.7979, 0.8966, 0.5834], ["O", 0.0028, 0.1106, 0.9561], ["Al", 0.5339, 0.7849, 0.5269], ["Al", 0.4243, 0.5208, 0.5015], ["O", 0.8513, 0.8121, 0.2944], ["Al", 0.5233, 0.4535, 0.933], ["Al", 0.2891, 0.3835, 0.9325], ["O", 0.877, 0.7882, 0.916], ["Er", 0.9432, 0.3378, 0.3004], ["O", 0.5452, 0.2446, 0.1429], ["O", 0.1857, 0.3726, 0.7971], ["O", 0.9199, 0.0583, 0.5125], ["O", 0.0999, 0.506, 0.6211], ["Al", 0.4834, 0.7684, 0.9626], ["Er", 0.3956, 0.361, 0.2206], ["O", 0.3802, 0.697, 0.0603], ["O", 0.5134, 0.0811, 0.8779], ["O", 0.3975, 0.0267, 0.7044], ["Al", 0.3234, 0.9788, 0.5666], ["Al", 0.4283, 0.6688, 0.7513], ["O", 0.3453, 0.5671, 0.6672], ["Er", 0.2402, 0.8822, 0.0542], ["O", 0.3182, 0.047, 0.4101], ["O", 0.6683, 0.8052, 0.4514], ["O", 0.9271, 0.6332, 0.1026], ["Er", 0.6847, 0.5762, 0.7221], ["Al", 0.7381, 0.1787, 0.595], ["O", 0.3154, 0.8212, 0.2998], ["O", 0.5432, 0.4498, 0.5866], ["Al", 0.7255, 0.7228, 0.3278], ["Al", 0.6757, 0.3281, 0.114], ["Al", 0.9224, 0.0103, 0.0478], ["Er", 0.7436, 0.6448, 0.0304], ["O", 0.3982, 0.8031, 0.8286], ["Al", 0.2461, 0.4427, 0.6682], ["O", 0.7799, 0.9906, 0.9764], ["O", 0.5466, 0.7054, 0.6563], ["Er", 0.0007, 0.4764, 0.9743], ["Al", 0.2264, 0.9559, 0.3192], ["Al", 0.2592, 0.5917, 0.0888], ["O", 0.9165, 0.3374, 0.8514], ["Al", 0.7482, 0.8703, 0.8622], ["O", 0.4435, 0.9177, 0.0193], ["O", 0.6359, 0.3933, 0.801], ["O", 0.6967, 0.0639, 0.4924], ["O", 0.2804, 0.4541, 0.4784], ["O", 0.2974, 0.5469, 0.2329], ["O", 0.7993, 0.1897, 0.7471], ["O", 0.7994, 0.3028, 0.5189], ["O", 0.7748, 0.7648, 0.7208], ["O", 0.2106, 0.0194, 0.1809], ["O", 0.8556, 0.5273, 0.6235], ["O", 0.0681, 0.658, 0.8906], ["O", 0.5825, 0.2016, 0.6521], ["O", 0.2418, 0.8396, 0.5559], ["O", 0.2325, 0.2678, 0.2643], ["Er", 0.8317, 0.0087, 0.3234], ["O", 0.3407, 0.3001, 0.6386], ["Er", 0.2388, 0.1704, 0.7855], ["Er", 0.608, 0.0711, 0.0515], ["Er", 0.2653, 0.2406, 0.4556], ["O", 0.1532, 0.6672, 0.4347], ["O", 0.7308, 0.2403, 0.9935], ["Er", 0.9648, 0.3554, 0.6352], ["Er", 0.5297, 0.0666, 0.3829], ["O", 0.6383, 0.6977, 0.2016], ["O", 0.2462, 0.9978, 0.8935], ["O", 0.9392, 0.7308, 0.5182], ["O", 0.8239, 0.5592, 0.8667], ["O", 0.4686, 0.9228, 0.517], ["O", 0.0078, 0.3513, 0.1286], ["O", 0.0184, 0.8936, 0.6474], ["Al", 0.4964, 0.3356, 0.6954], ["Al", 0.2867, 0.7477, 0.4363], ["O", 0.7484, 0.5821, 0.3999], ["O", 0.1965, 0.0807, 0.5916], ["Er", 0.4519, 0.6637, 0.2464], ["O", 0.9859, 0.5265, 0.3773], ["Al", 0.0799, 0.813, 0.5194], ["O", 0.6817, 0.9679, 0.7348], ["Al", 0.8799, 0.5895, 0.4817], ["Al", 0.0028, 0.7444, 0.0058], ["Er", 0.0249, 0.7189, 0.2662], ["Al", 0.9374, 0.1785, 0.8368], ["O", 0.0352, 0.1672, 0.7159], ["O", 0.6375, 0.7892, 0.9433], ["O", 0.0906, 0.8911, 0.3772], ["O", 0.4238, 0.3662, 0.8365], ["Al", 0.1277, 0.5027, 0.4617], ["O", 0.7543, 0.3464, 0.2504], ["O", 0.5159, 0.6015, 0.868], ["Er", 0.9496, 0.683, 0.7478], ["Al", 0.043, 0.0473, 0.6093], ["O", 0.1897, 0.4859, 0.0011]]}, "structure_after_r2scan": {"lattice_angstrom": [[11.295, 0.028, 0.078], [0.028, 11.002, -0.428], [0.078, -0.428, 10.842]], "sites_fractional": [["Al", 0.566, 0.0396, 0.7052], ["O", 0.4351, 0.4481, 0.0555], ["O", 0.2886, 0.2555, 0.0099], ["Al", 0.7843, 0.3875, 0.8268], ["O", 0.5226, 0.2104, 0.3397], ["O", 0.4939, 0.4512, 0.3212], ["O", 0.0216, 0.9122, 0.0613], ["Er", 0.1536, 0.1897, 0.1305], ["O", 0.4243, 0.6684, 0.4525], ["O", 0.9254, 0.124, 0.1901], ["O", 0.1323, 0.7293, 0.13], ["O", 0.0739, 0.3165, 0.437], ["O", 0.6542, 0.4806, 0.0389], ["O", 0.6677, 0.0002, 0.2233], ["Er", 0.6433, 0.3493, 0.3969], ["Al", 0.3697, 0.9793, 0.8848], ["Er", 0.8058, 0.8723, 0.5627], ["O", 0.0156, 0.1471, 0.9518], ["Al", 0.5044, 0.7846, 0.5426], ["Al", 0.4214, 0.5039, 0.4659], ["O", 0.8357, 0.8164, 0.3403], ["Al", 0.5391, 0.4617, 0.9226], ["Al", 0.3116, 0.3953, 0.9467], ["O", 0.8715, 0.7828, 0.9121], ["Er", 0.935, 0.3208, 0.2818], ["O", 0.5916, 0.2298, 0.075], ["O", 0.1909, 0.3708, 0.83], ["O", 0.8943, 0.0568, 0.5359], ["O", 0.095, 0.4794, 0.6244], ["Al", 0.4825, 0.7916, 0.9799], ["Er", 0.432, 0.2951, 0.18], ["O", 0.3846, 0.714, 0.0777], ["O", 0.5089, 0.0472, 0.8546], ["O", 0.299, 0.0308, 0.7426], ["Al", 0.3155, 0.9829, 0.5872], ["Al", 0.4127, 0.6715, 0.7747], ["O", 0.3172, 0.568, 0.7138], ["Er", 0.2418, 0.9007, 0.1154], ["O", 0.3496, 0.0472, 0.4416], ["O", 0.6236, 0.8152, 0.4485], ["O", 0.9152, 0.6554, 0.1087], ["Er", 0.6636, 0.5773, 0.6924], ["Al", 0.7538, 0.1574, 0.5811], ["O", 0.2985, 0.8452, 0.3018], ["O", 0.5301, 0.4389, 0.5668], ["Al", 0.7053, 0.7266, 0.3366], ["Al", 0.707, 0.3351, 0.0804], ["Al", 0.9343, 0.0403, 0.0375], ["Er", 0.7457, 0.6647, 0.0189], ["O", 0.3824, 0.8142, 0.8535], ["Al", 0.2392, 0.4349, 0.6877], ["O", 0.8005, 0.0134, 0.954], ["O", 0.5235, 0.7031, 0.6675], ["Er", 0.0459, 0.4692, 0.971], ["Al", 0.2038, 0.9624, 0.3813], ["Al", 0.2558, 0.6323, 0.1169], ["O", 0.9509, 0.3768, 0.8159], ["Al", 0.7581, 0.8759, 0.8468], ["O", 0.4392, 0.9423, 0.0499], ["O", 0.6329, 0.4058, 0.7844], ["O", 0.6944, 0.0426, 0.4744], ["O", 0.2777, 0.4472, 0.4712], ["O", 0.3034, 0.5982, 0.261], ["O", 0.8096, 0.2359, 0.7207], ["O", 0.8045, 0.2694, 0.4734], ["O", 0.7672, 0.7525, 0.7102], ["O", 0.1805, 0.0411, 0.2479], ["O", 0.8409, 0.4979, 0.6136], ["O", 0.0561, 0.6471, 0.8954], ["O", 0.5802, 0.1867, 0.6419], ["O", 0.2497, 0.8387, 0.536], ["O", 0.2705, 0.2679, 0.2632], ["Er", 0.8294, 0.0158, 0.3204], ["O", 0.333, 0.2986, 0.633], ["Er", 0.1918, 0.1667, 0.839], ["Er", 0.6161, 0.0369, 0.0364], ["Er", 0.2574, 0.2317, 0.4491], ["O", 0.148, 0.6536, 0.4389], ["O", 0.8049, 0.2946, 0.9563], ["Er", 0.9599, 0.3294, 0.6087], ["Er", 0.5361, 0.0234, 0.3746], ["O", 0.6426, 0.7023, 0.1936], ["O", 0.2382, 0.0291, 0.9723], ["O", 0.9418, 0.7065, 0.5346], ["O", 0.7959, 0.5526, 0.8492], ["O", 0.4756, 0.9401, 0.5979], ["O", 0.0406, 0.3569, 0.131], ["O", 0.0186, 0.8889, 0.6533], ["Al", 0.49, 0.3253, 0.6845], ["Al", 0.2873, 0.7157, 0.3872], ["O", 0.7309, 0.5931, 0.4159], ["O", 0.1587, 0.0636, 0.5258], ["Er", 0.4905, 0.5884, 0.1918], ["O", 0.976, 0.5135, 0.3727], ["Al", 0.0892, 0.7933, 0.5308], ["O", 0.7101, 0.9749, 0.7198], ["Al", 0.8681, 0.5723, 0.4801], ["Al", 0.0006, 0.7563, 0.0115], ["Er", 0.0025, 0.707, 0.2873], ["Al", 0.9192, 0.2149, 0.8461], ["O", 0.0304, 0.1652, 0.7193], ["O", 0.6376, 0.8278, 0.9507], ["O", 0.0665, 0.8716, 0.3917], ["O", 0.4305, 0.3746, 0.8358], ["Al", 0.1243, 0.4876, 0.4592], ["O", 0.7555, 0.3573, 0.2328], ["O", 0.5214, 0.6199, 0.8853], ["Er", 0.9351, 0.6533, 0.7487], ["Al", 0.0291, 0.0386, 0.6097], ["O", 0.2223, 0.5121, 0.0176]]}, "run_times": ["r²SCAN and HSE06 on the channel's crystal in our DFT code (4 atoms): 11 s on 16 vCPUs (Intel Xeon).", "melt, quench and vibrations of the glass with PET-MAD, 6 runs (110 atoms): 2,093 to 2,158 s each on 4 vCPUs (AMD EPYC).", "r²SCAN relaxation of the glass in our DFT code, 6 runs (110 atoms): 193 to 524 s each on 16 vCPUs (AMD EPYC, Intel Xeon).", "levels of the glass in our DFT code, once with HSE06 and twice with dielectric-dependent PBE0, 6 runs (110 atoms): 209 to 415 s each on 16 vCPUs (AMD EPYC, Intel Xeon).", "melt and quench of the insulator on the channel with PET-MAD, 10 runs (297 atoms): 701 to 1,843 s each on 16 vCPUs (AMD EPYC, Intel Xeon).", "r²SCAN relaxation of the stack in our DFT code, 10 runs (387 atoms): 411 to 1,306 s each on 16 vCPUs (Intel Xeon)."]}